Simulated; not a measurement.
{"formula": "FeCu4Al5", "space_group": "P4/mmm", "property": "a calculation that gave no result", "of": {"calculation": "the spins' linear response", "settings": {"transition": "Néel", "functional": "r2SCAN"}}, "method": {"name": "the spins' linear response, for the crystal as relaxed in r²SCAN", "program": "dft"}, "notes": ["The remaining notes are on the crystal's structure and ground state.", "r²SCAN puts the magnetic metals Cr, Fe and Co too low in energy beside many of their compounds, so one that has been made can seem unstable, most of all where that element is among its competing phases.", "r²SCAN can give a metal moments that are too large, or that the real one lacks, and can choose the wrong order."], "structure": {"cell": {"a": 2.94, "c": 14.63}, "sites": [["Fe", "1a", 0, 0, 0], ["Cu", "2g", 0, 0, 0.1954], ["Cu", "2g", 0, 0, 0.4002], ["Al", "1d", 0.5, 0.5, 0.5], ["Al", "2h", 0.5, 0.5, 0.0905], ["Al", "2h", 0.5, 0.5, 0.2964]], "relaxed_in": "r²SCAN", "starting_structure": "a calculated one from the Alexandria database"}, "ground_state": {"method": "r²SCAN", "program": "dft", "energy_above_hull_meV_per_atom": 35, "magnetic_order": "antiferromagnetic"}, "notes_on_the_results": {"notes": ["The calculation in r²SCAN gave no ordering temperature. The response couldn't be completed, as happens where a moment dies on the finer mesh or the state is unstable, so there are no values."]}, "run_times": {"this_calculation": ["r²SCAN single point (20 atoms, 81 k-points, spin-polarised, light settings): 15 s on 4 vCPUs (Intel Xeon).", "r²SCAN single point with exchange couplings, stopped by an error (20 atoms, 392 k-points, spin-polarised): 2.9 min on 16 vCPUs (Intel Xeon).", "Together these used 48 vCPU-minutes."]}}